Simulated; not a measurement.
{"formula": "MgGeN2", "space_group": "Pna2_1", "property": "Bader charges", "method": {"name": "r²SCAN, with Bader's analysis of the density", "program": "our DFT code", "known_error": "In our tests on over 100 crystals, our DFT code's and VASP's mean charges of an element differed by 0.01 e in the median, and by about 0.3 e at most, in perchlorates, where our DFT code's match a calculation with all the electrons."}, "notes": ["A Bader charge is not an oxidation state: in a salt it's usually smaller, and in an alloy it also counts how the atoms share the space.", "Our own script averages the atoms' charges, and gives any maximum of the density on a bond between two like atoms of a non-metal or metalloid to those atoms.", "The remaining notes are on the crystal's structure and ground state.", "The gap in r²SCAN is typically 20 to 30% too narrow, by our tests."], "values": {"mean_charges_e": {"Mg": 1.7, "Ge": 2.06, "N": -1.88}, "mean_basin_volumes_Å3": {"Mg": 5.2, "Ge": 8.8, "N": 16.4}}, "structure": {"cell": {"a": 5.498, "b": 6.606, "c": 5.171}, "sites": [["Mg", "4a", 0.0849, 0.1234, 0], ["Ge", "4a", 0.0736, 0.6258, 0.0078], ["N", "4a", 0.0598, 0.6066, 0.3673], ["N", "4a", 0.1006, 0.1439, 0.406]], "relaxed_in": "r²SCAN", "starting_structure": "a calculated one from the Materials Project"}, "ground_state": {"method": "r²SCAN", "program": "our DFT code", "energy_above_hull_meV_per_atom": 0, "magnetic_order": "none"}, "notes_on_the_results": {"notes": ["The remaining notes are on the crystal's structure and ground state.", "An estimate puts this formula's other structure higher. It rests on a stored DFT result in our DFT code's r²SCAN+rVV10, shifted by a fit to the scale of our DFT code's r²SCAN. Only the shift depends on a structure that a learned potential relaxed."]}, "run_times": {"this_property": ["Our DFT code, r²SCAN single point with Bader charges (16 atoms, 200 k-points): 32 s on 4 vCPUs (Intel Xeon)."]}}